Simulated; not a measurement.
{"formula": "C10H12CdN10O4S2", "space_group": "P2_1/c", "property": "Bader charges", "method": {"name": "r²SCAN+rVV10, with Bader's analysis of the density", "program": "our DFT code", "known_error": "In our tests on over 100 crystals, our DFT code's and VASP's mean charges of an element differed by 0.01 e in the median, and by about 0.3 e at most, in perchlorates, where our DFT code's match a calculation with all the electrons."}, "notes": ["Sites are numbered by element in the order of the structure's list, and are given only where an element's atoms differ by 0.05 e or more.", "A Bader charge is not an oxidation state: in a salt it's usually smaller, and in an alloy it also counts how the atoms share the space.", "Our own script averages the atoms' charges, and gives any maximum of the density on a bond between two like atoms of a non-metal or metalloid to those atoms.", "The remaining notes are on the crystal's structure and ground state.", "The gap in r²SCAN+rVV10 is typically 20 to 30% too narrow, by our tests."], "structure": {"cell": {"a": 12.273, "b": 6.897, "c": 10.668, "beta": 105.83}, "sites": [["Cd", "2a", 0, 0, 0], ["C", "4e", 0.0732, 0.1469, 0.3149], ["C", "4e", 0.1962, 0.7184, 0.1978], ["C", "4e", 0.3449, 0.2097, 0.765], ["C", "4e", 0.3599, 0.5018, 0.3058], ["C", "4e", 0.41, 0.338, 0.8727], ["O", "4e", 0.4187, 0.5176, 0.8368], ["O", "4e", 0.451, 0.223, 0.4839], ["N", "4e", 0.026, 0.1052, 0.2071], ["N", "4e", 0.1662, 0.6868, 0.5863], ["N", "4e", 0.2472, 0.7222, 0.5251], ["N", "4e", 0.2931, 0.6269, 0.2039], ["N", "4e", 0.3239, 0.6658, 0.0951], ["H", "4e", 0.1523, 0.714, 0.2725], ["H", "4e", 0.2557, 0.2523, 0.7432], ["H", "4e", 0.3318, 0.5287, 0.3925], ["H", "4e", 0.3715, 0.2377, 0.6769], ["H", "4e", 0.4483, 0.5454, 0.3254], ["H", "4e", 0.4682, 0.5949, 0.9126], ["S", "4e", 0.1389, 0.2058, 0.4641]], "relaxed_in": "r²SCAN+rVV10", "starting_structure": "a measured one from the Crystallography Open Database"}, "values": {"mean_charges_e": {"Cd": 1.29, "C": 0.73, "O": -1.25, "N": -0.65, "H": 0.21, "S": 0.17}, "charges_of_unlike_sites_e": {"C1": 0.55, "C2": 1.09, "C3": 0.0, "C4": 0.35, "C5": 1.68, "N1": -1.42, "N2": -0.79, "N3": -0.09, "N4": -0.88, "N5": -0.07, "H1": 0.22, "H2": 0.08, "H3": 0.12, "H4": 0.08, "H5": 0.09, "H6": 0.66}, "mean_basin_volumes_Å3": {"Cd": 15.5, "C": 8.4, "O": 16.9, "N": 14.1, "H": 5.1, "S": 30.5}}, "ground_state": {"method": "r²SCAN+rVV10", "program": "our DFT code", "energy_above_hull_meV_per_atom": 262, "magnetic_order": "none"}, "run_times": {"this_property": ["Our DFT code, r²SCAN+rVV10 single point with Bader charges (78 atoms, 50 k-points): 53 s on 16 vCPUs (AMD EPYC)."]}}